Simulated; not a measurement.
{"formula": "KAgHfTe2Se", "space_group": "P2_1/m", "property": "point defect", "of": {"defect": "Tb on Ag's site"}, "method": {"name": "r²SCAN+rVV10 supercell at one k-point, searched from several starting structures in PBEsol, corrected for its size, and set against HSE06's band edges, with the 4f electrons of Tb held in the core, as many as Tb³⁺ has", "program": "VASP 6.6.1, with our DFT code for the band edges and the permittivity, and pydefect 0.10.1 for the correction", "known_error": "This sort of defect wasn't checked systematically, but donors' levels deeper than 0.1 eV were 0.4 eV from measured ones on average, and anion vacancies' 0.6 eV; any level at which the 4f shell of Tb gains or loses an electron is missing, and so is any charge that needs one; formation energies were 0.5 eV off for Schottky and Frenkel pairs, nearly all in halides, and a like calculation of neutral oxygen vacancies was 0.8 eV off."}, "notes": ["Only the nearest neighbours are listed, so longer bonds may be left out.", "The remaining notes are on the crystal's structure and ground state.", "r²SCAN+rVV10 puts Cu's and Ag's filled d levels too high, so such a compound's gap is typically 0.6 to 1.1 eV too narrow, and can close."], "caution": "Some of these results are doubtful; see the notes after them.", "structure": {"cell": {"a": 8.557, "b": 4.096, "c": 10.297, "beta": 109.94}, "sites": [["K", "2e", 0.2404, 0.25, 0.2254], ["Ag", "2e", 0.4261, 0.25, 0.8989], ["Hf", "2e", 0.8219, 0.25, 0.3454], ["Te", "2e", 0.4067, 0.25, 0.6268], ["Te", "2e", 0.7803, 0.25, 0.0597], ["Se", "2e", 0.9594, 0.25, 0.627]], "relaxed_in": "r²SCAN+rVV10", "starting_structure": "a calculated one from the Open Quantum Materials Database"}, "values": {"host_band_gap_eV": 0.62, "stable_charges": [2, 1, 0], "further_charges_may_be_stable": true, "transition_levels": [{"charges": "+2/+1", "above_valence_band_eV": 0.29, "below_conduction_band_eV": 0.33}, {"charges": "+1/0", "above_valence_band_eV": null, "below_conduction_band_eV": null}], "formation_energy_with_fermi_level_at_valence_band_top_eV": {"+2": 1.77, "+1": 2.05, "0": null}, "formation_energy_with_fermi_level_in_mid_gap_eV": 2.36, "growth_for_these_energies": {"favours_the_defect": "most", "chemical_potentials_from_elements_at_0_K_eV": {"Tb": -3.46, "Ag": 0.0}, "in_equilibrium_with": ["elemental Ag", "solid KAgHfTe₃ from OQMD", "solid KHf₂Se₄ from our own calculations", "solid KTbTe₂ (structure by analogy)"]}, "unpaired_electrons_outside_4f_shells": {"+2": 0, "+1": 1}, "capture_of_a_carrier": {"charge_before": 2, "captures": "electron", "zero_phonon_line_eV": 0.33, "relaxation_energy_eV": 0.2, "mean_phonon_energy_meV": 11, "huang_rhys_factor": 17.5, "classical_barrier_to_nonradiative_capture_eV": 0.02, "emission_peak_if_radiative_eV": null, "emission_width_at_300_K_eV": null}}, "ground_state": {"method": "r²SCAN+rVV10", "program": "our DFT code", "energy_above_hull_meV_per_atom": 0, "magnetic_order": "none"}, "notes_on_the_results": {"notes": ["Charges from +2 to 0 were calculated, in a supercell of 48 atoms whose images lie 10.9 Å apart. There, at one mean-value k-point, away from Γ, VASP relaxed ten defect structures with PBEsol, and then, with r²SCAN+rVV10, the best at each charge that the defect held. A relaxation stops, often at its first step in the second functional, once it is predicted to gain under 4 meV more in the first or 8 meV in the second, and that gain is counted. One that runs out of steps may have up to 50 meV left. The size correction (after Kumagai and Oba) uses a static permittivity of 9 to 25 by axis, from our DFT code's perturbation theory with r²SCAN. That functional gives this crystal a direct gap of only 0.35 eV, so the permittivity is a rough one, from a coarse k-mesh that avoids the points of high symmetry.", "Aligned by the mean electrostatic potential, HSE06's valence-band top lies 0.20 eV below r²SCAN+rVV10's, and its conduction-band bottom 0.16 eV above r²SCAN+rVV10's, whose gap is 0.27 eV with the supercell's settings. These values leave out spin–orbit coupling, which narrows the ground state's gap by 0.04 eV. Unless it is said below, a deep level stays put while those edges move, so its depth changes by that edge's shift.", "The level (+1/0) isn't given: a further electron may well be held like the one before it, but this method can't show how deeply. It isn't known whether the defect can turn negative.", "At a charge of +2, it has 4 Te at 2.87 to 2.93 Å and 2 Ag at 3.05 Å, where Ag had 4 Te at 2.75 to 2.92 Å and 2 Ag at 2.89 Å. At a charge of +1, with one unpaired electron and 78% of the atoms' spin on one Hf and one Tb, it has 4 Te at 2.89 to 2.96 Å, 2 Ag at 3.04 to 3.13 Å and 1 Hf at 3.40 Å, where Ag had 4 Te at 2.75 to 2.92 Å, 2 Ag at 2.89 Å and 1 Hf at 3.37 Å.", "At a charge of +2 the defect can capture an electron from the conduction-band bottom, which frees 0.33 eV. The atoms then move, by 4.2 amu^½ Å in mass-weighted distance, and give 0.20 eV to phonons, so the emission peaks at 0.14 eV. Of that relaxation, 0.09 eV is the correction for the cell's size, mostly for the ions' polarisation beyond it. The motion and its forces are only those within the cell. By the forces that set off that motion, the phonons' mean energy is 11 meV, and so the Huang–Rhys factor is 18. That makes the band 0.11 eV wide at half its height in the cold, and 0.24 eV at 300 K. The two states' parabolas cross 0.02 eV up, which is the classical barrier to capture without light. Any error in HSE06's gap passes into these energies. Stiff modes rule the phonons' mean energy, so the Huang–Rhys factor is a lower bound. This isn't the light of a transition within Tb's own d or f shells, which wasn't calculated. By these energies so much of what the capture frees goes to phonons that it would hardly give light, so its peak and width are only for information. In our tests in GaN, this method's emission peaks were 0.15 to 0.9 eV too low.", "The 4f electrons of Tb are held in the core, so any band edge, level or trapping that they would bring is left out. That near the valence-band top, and at so high a charge, (+2/+1) may not lie in the gap at all, given the error of the correction for the cell's size.", "These numbers aren't settled, and are only for information. With the Fermi level at the valence-band top, the formation energy came out at 2.64 eV or less at a charge of 0. A bound isn't a run's energy, but that of the next charge with a weakly bound carrier added."]}, "run_times": {"this_property": ["Our DFT code, r²SCAN single point, 2 runs (12 atoms): 18 s (32 k-points) and 43 s (120 k-points) on 4 vCPUs (Intel Xeon).", "Our DFT code, r²SCAN single point with band energies, 2 runs (12 atoms, 72 k-points): 15 s (bands at 120 k-points) and 21 s (bands at 37 k-points) on 16 vCPUs.", "Our DFT code, r²SCAN single point with band energies (12 atoms, 70 k-points, bands at 4 k-points): 27 s on 4 vCPUs (Intel Xeon).", "Our DFT code, HSE06 single point with band energies, 2 runs (12 atoms, 48 k-points): 6.0 min (bands at 3 k-points) and 6.5 min (bands at 5 k-points) on 16 vCPUs (Intel Xeon).", "Our DFT code, HSE06 single point (12 atoms, 48 k-points): 2.9 min on 16 vCPUs (Intel Xeon).", "Our DFT code, r²SCAN DFPT permittivity and Born charges with their ground state (12 atoms, 30 k-points): 5.8 min on 16 vCPUs (Intel Xeon).", "Our DFT code, r²SCAN DFPT Γ-point phonons with their ground state (12 atoms, 30 k-points): 23 min on 16 vCPUs (Intel Xeon).", "pydefect, finite-size charge corrections, 15 runs: 2 to 4 s each on 4 vCPUs, summing to 44 s.", "Its runs, timed or not, include those on the perfect crystal, and any on an element, but not those behind its hull of competing phases."]}}